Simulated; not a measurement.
{"formula": "InAlAs2", "space_group": "I-42d", "property": "point defect", "of": {"defect": "As vacancy"}, "method": {"name": "DD-RSH-CAM supercell at one k-point, with the atoms held where r²SCAN+rVV10 left them after a search in PBEsol, and corrected for its size", "program": "VASP 6.6.1, with our DFT code for the band gap and the permittivities, and pydefect 0.10.1 for the correction", "known_error": "Seven anion vacancies' levels were 0.2 eV from measured ones on average."}, "notes": ["Charges from +3 to −3 were calculated, in a supercell of 48 atoms whose images lie 11.0 Å apart. There, at one mean-value k-point, away from Γ, VASP relaxed 19 defect structures with PBEsol, and then, with r²SCAN+rVV10, the best at each charge that the defect held. A relaxation stops, often at its first step in the second functional, once it is predicted to gain under 4 meV more in the first or 8 meV in the second, and that gain is counted. One that runs out of steps may have up to 50 meV left. The size correction (after Kumagai and Oba) uses a static permittivity of 12.2 to 12.3 by axis.", "The remaining notes are on the crystal's structure and ground state.", "The gap in r²SCAN+rVV10 is typically 20 to 30% too narrow, by our tests."], "caution": "Some of these results are doubtful; see the notes after them.", "values": {"host_band_gap_eV": 1.79, "stable_charges": [3, 1, -1], "further_charges_may_be_stable": true, "transition_levels": [{"charges": "+3/+1", "above_valence_band_eV": 0.14, "below_conduction_band_eV": 1.65}, {"charges": "+1/-1", "above_valence_band_eV": 1.34, "below_conduction_band_eV": 0.46}]}, "structure": {"cell": {"a": 5.871, "c": 11.689}, "sites": [["In", "4a", 0, 0, 0], ["Al", "4b", 0, 0, 0.5], ["As", "8d", 0.2761, 0.25, 0.125]], "relaxed_in": "r²SCAN+rVV10", "starting_structure": "a calculated one from the Alexandria database"}, "ground_state": {"method": "r²SCAN+rVV10", "program": "our DFT code", "energy_above_hull_meV_per_atom": 0, "magnetic_order": "none"}, "notes_on_the_results": {"notes": ["VASP then ran DD-RSH-CAM on seven of the defect's structures and on the perfect cell, with the atoms held. Those are the states that were stable in r²SCAN or might become so, and the hybrid hasn't tested any other charge. The valence-band top is the perfect cell's highest level, moved by r²SCAN's step from its k-point to the true top, and the gap of 1.8 eV is DD-RSH-CAM's by our DFT code. DD-RSH-CAM's share of exact exchange falls from 100% at short range to 10% at long range, which is the inverse of the crystal's electronic permittivity, and is half way between at 0.4 Å.", "As the Fermi level rises through the gap, the defect's charge goes from +3 to +1, then −1. (+3/+1) lies 0.14 eV above the valence-band top and 1.65 eV below the conduction-band bottom. It takes more than one electron at once (negative U), and there the charge +2 lies 0.22 eV higher. (+1/−1) lies 1.34 eV above the valence-band top and 0.46 eV below the conduction-band bottom. It takes more than one electron at once, but there the charge 0 lies 0.02 eV higher, so near that a negative U isn't shown.", "Counting from the valence-band top, the study from r²SCAN+rVV10's energies, in HSE06's gap of 1.6 eV, has (+1/−1) at 1.15 eV. That puts (+1/−1) 0.48 eV below HSE06's conduction-band bottom.", "At a charge of +3, its 2 nearest Al (at first 2.45 Å away) move about 0.55 Å outwards, and its 2 nearest In (at first 2.63 Å away) move about 0.5 Å outwards. At a charge of +1, its 2 nearest Al (at first 2.45 Å away) move about 0.4 Å outwards, and its 2 nearest In (at first 2.63 Å away) move about 0.45 Å inwards. At a charge of −1, its 2 nearest Al (at first 2.45 Å away) move about 0.4 Å inwards, and its 2 nearest In (at first 2.63 Å away) move about 0.35 Å inwards.", "That near the valence-band top, and at so high a charge, (+3/+1) may not lie in the gap at all, given the error of the correction for the cell's size.", "The remaining notes are on the crystal's structure and ground state.", "An estimate puts this formula's other structure higher. It rests on a stored DFT result in our DFT code's r²SCAN, shifted by a fit to the scale of our DFT code's r²SCAN+rVV10. Only the shift depends on a structure that a learned potential relaxed."]}, "run_times": {"this_property": ["Our DFT code, r²SCAN DFPT permittivity and Born charges with their ground state (8 atoms, 147 k-points, 8×8×8 k-mesh for the density and further k-points of its own for the field's response): 35 s on 16 vCPUs (AMD EPYC).", "Our DFT code, RPA@r²SCAN dielectric matrix at one q-point with its ground state (8 atoms, 4 k-points, 840 empty bands, 150 eV screening cutoff): 10 s on 16 vCPUs (AMD EPYC).", "Our DFT code, DD-RSH-CAM single point (8 atoms, 75 k-points): 41 s on 16 vCPUs (AMD EPYC).", "Our DFT code, DD-RSH-CAM's screened stand-in single point with band energies (8 atoms, 75 k-points, bands at 3 k-points): 46 s on 16 vCPUs (AMD EPYC).", "Our DFT code, r²SCAN single point, 2 runs (8 atoms): 7 s (75 k-points) and 9 s (200 k-points) on 4 vCPUs (AMD EPYC).", "Our DFT code, r²SCAN single point with band energies, 3 runs (8 atoms): from 5 s (5×5×5 k-mesh, bands at 4 k-points) to 12 s (75 k-points, bands at 49 k-points) on 4 vCPUs (AMD EPYC), summing to 26 s.", "Our DFT code, HSE06 single point with band energies (8 atoms, 75 k-points, bands at 3 k-points): 39 s on 16 vCPUs (AMD EPYC).", "Our DFT code, r²SCAN DFPT Γ-point phonons, permittivity and Born charges with their ground state (8 atoms, 147 k-points, 8×8×8 k-mesh for the density and further k-points of its own for the field's response): 49 s on 16 vCPUs (AMD EPYC).", "pydefect, finite-size charge corrections, 28 runs: 2 s each on 4 vCPUs, summing to 56 s.", "Its runs, timed or not, include those on the perfect crystal, and the semilocal search for the defect's structures."]}}